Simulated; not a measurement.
{"formula": "LiMoO2(PO4)", "space_group": "P2_1/c", "property": "lattice thermal conductivity", "of": {"temperature_K": 600}, "method": {"name": "the phonons' Boltzmann equation with three-phonon, four-phonon and isotope scattering, and wave-like tunnelling between branches, on forces from r²SCAN", "program": "The DFT code, phono3py 4.13 and FourPhonon 1.3, with our own scripts for the force constants", "known_error": "In our tests near 300 K, some in PBEsol, crystals that were too anharmonic for this method or had imaginary modes came out at 0.3 to 4 times the measured value."}, "notes": ["An element's sites are numbered in the order in which the structure lists them.", "Wavevectors q are in the reciprocal axes of the conventional cell.", "The remaining notes are on the crystal's structure and ground state.", "In a wide-gap oxide of Ti, V, Nb, Ta, Mo or W, the gap in r²SCAN is typically 0 to 15% below the measured edge of absorption, by our tests."], "caution": "Some of these results are doubtful; see the notes after them.", "structure": {"cell": {"a": 6.343, "b": 7.617, "c": 9.323, "beta": 94.7}, "sites": [["Li", "4e", 0.0489, 0.1747, 0.4591], ["Mo", "4e", 0.2379, 0.0339, 0.8037], ["P", "4e", 0.253, 0.047, 0.1645], ["O", "4e", 0.0717, 0.5882, 0.6569], ["O", "4e", 0.159, 0.0048, 0.6231], ["O", "4e", 0.2256, 0.1801, 0.2837], ["O", "4e", 0.2279, 0.6695, 0.3738], ["O", "4e", 0.2648, 0.1404, 0.0202], ["O", "4e", 0.4602, 0.5595, 0.7007]], "relaxed_in": "r²SCAN", "starting_structure": "a measured one from the Crystallography Open Database"}, "values": {"conductivity_W_per_m_K": null}, "ground_state": {"method": "r²SCAN", "program": "dft", "energy_above_hull_meV_per_atom": 0, "magnetic_order": "none"}, "notes_on_the_results": {"notes": ["The conductivity isn't settled, since at 600 K the calculated widths of its phonons are on average 13.8% of their frequencies, and we trust this perturbation theory only up to 8%. Without four-phonon scattering, whose calculated rates are unsure once they are so high, the mean width would be 9.0%. The fitted force constants give no imaginary phonon.", "The solution itself came to 1.11 W/(m K), as a mean over directions. That and the figures below may be far off, and count as no values. In our tests, crystals that were too anharmonic mostly came out at 0.4 to 0.9 times their measured conductivities, but CuI at 4 times. The force constants were fitted to the forces in 70 randomly displaced supercells, with Born charges found by perturbation theory with r²SCAN.", "By direction, the solution came to 1.36 W/(m K) along a, 0.88 along b and 1.09 along c.", "The heat capacity is 2.90 MJ/(m³ K). In displacements as large as classical thermal motion's, the cubic forces are 20% of the harmonic ones. The strongest bonds set that figure, which says little of a loosely held atom. Over all the modes, most of which carry little heat, the phonons' widths are on average 13.8% of their frequencies, and would be 9.0% without four-phonon scattering. Four-phonon collisions make 30% of the scattering of those that carry the heat.", "Half of the heat is carried by phonons below 65 cm⁻¹, and nine tenths below 555, in a spectrum that reaches 1146 and whose widest gap runs from 658 to 865. Half is carried by free paths of over 2.6 nm, in modes that hold 0.69% of the heat capacity. Half is carried by phonons that are faster than 2.7 km/s, and half by those that live longer than 0.87 ps. These medians follow whichever modes still carry the heat, so more scattering can raise them.", "By frequency, in steps of 100 cm⁻¹ from zero, the shares of the heat are 71, 10, 5, 2, 2, 1, 0, 0, 1 and 5%, with 3% above 1000. By branch, counted from the lowest at each wavevector, the first 6 carry 19, 26, 16, 4, 2 and 2%, and the other 102 together 30%.", "These are the 8 modes with the largest shares of the heat on this mesh of 125 wavevectors, each with its number of equivalent wavevectors, its frequency, speed and lifetime, and their joint share: branch 2 at q = (0, 1/5, 0), ×2, 30 cm⁻¹, 3.4 km/s, 6.7 ps, 5.1%; branch 2 at q = (0, 0, 1/5), ×2, 25 cm⁻¹, 3.3 km/s, 6.5 ps, 3.6%; branch 1 at q = (0, 1/5, 1/5), ×4, 31 cm⁻¹, 2.7 km/s, 4.2 ps, 3.3%; branch 2 at q = (1/5, 0, 0), ×2, 30 cm⁻¹, 2.7 km/s, 5.2 ps, 3.3%; branch 3 at q = (1/5, 0, 0), ×2, 82 cm⁻¹, 6.5 km/s, 0.87 ps, 3.2%; branch 3 at q = (0, 1/5, 0), ×2, 39 cm⁻¹, 4.4 km/s, 2.1 ps, 2.7%; branch 3 at q = (0, 0, 1/5), ×2, 40 cm⁻¹, 5.2 km/s, 1.9 ps, 2.6%; branch 2 at q = (1/5, 0, −1/5), ×2, 44 cm⁻¹, 3.8 km/s, 2.6 ps, 2.5%. The modes nearest Γ also stand for the longer waves that the mesh misses, so their shares, and those of the lowest frequencies, depend on the mesh. The four-phonon rates are sampled at random, so the lifetime and share of a mode that is scattered mostly that way can be far off.", "It would be 18% higher without four-phonon scattering, the same with one isotope of each element, and the same by relaxation times, which treat every collision as resisting the flow. Tunnelling between modes gives 64% of it, or 0.72 W/(m K), which is left out of the shares of the heat above. Our own correction for the longest sound waves, which phono3py's mesh samples poorly, gives 6% of the conductivity. In grains of 100 nm, whose walls scatter every phonon, it is 1.09 W/(m K), or 98% as much. That includes 0.72 W/(m K) of tunnelling, which was calculated again with the walls' scattering added to the modes' widths. Of the heat in those grains, tunnelling aside, half is carried below 69 cm⁻¹ and nine tenths below 566, and the lowest three branches carry 60%. With tunnelling, the conductivity within such a grain is 1.34 W/(m K) along a, 0.85 along b and 1.07 along c. Tunnelling isn't calculated again for the mean values without four-phonon scattering and with one isotope of each element, but is held at 0.72 W/(m K).", "By the fitted force constants, the lowest optical mode at Γ is 59 cm⁻¹, moving the atoms mostly along a, with 51% of its kinetic energy on O (25% on O4 and 10% on O6) and 37% on Mo; and the lowest mode of the waves that double the cell, at q = (0, 0, 1/2), is 44 cm⁻¹, moving the atoms mostly along a, with 43% of its kinetic energy on O (15% on O4) and 42% on Mo. A mode can be low because its atoms are heavy, so these shares needn't show which atom is held most loosely.", "At 600 K its phonons are strongly damped. Heat then also shifts their frequencies, which is left out, and can change the value by a third or more.", "A separate calculation of its harmonic spectrum, by frozen waves, found no imaginary mode at its own wavevectors."]}, "run_times": {"this_property": ["Drawing of randomly displaced supercells: 7 s on 4 vCPUs (AMD EPYC).", "r²SCAN single point, 74 runs: from 6 s (108 atoms, 2 k-points) to 88 s (180 atoms, 6 k-points) on 16 vCPUs, summing to 26 min.", "r²SCAN DFPT permittivity and Born charges with their ground state (36 atoms, 24 k-points, further k-points of its own for the field's response): 25 s on 16 vCPUs (AMD EPYC).", "phono3py and FourPhonon, phonon Boltzmann transport with three-phonon scattering and randomly sampled four-phonon processes, after a fit of force constants to given forces (36 atoms, 125 three-phonon q-points): 13 min on 16 vCPUs (Intel Xeon).", "Together these used 10 vCPU-hours."]}}